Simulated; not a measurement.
{"material": "amorphous Fe₆₈Zr₂₀P₁₂", "nominal_atomic_percent": {"Fe": 68.0, "P": 12.0, "Zr": 20.0}, "how_its_cells_were_made": "The learned potential PET-OMat-S 1.0 cooled 4 melts of about 100 atoms (starting temperature 1800 to 1900 K) at 20 to 21 K/ps, with its pressure corrected to DFT's, to 45% of their starting temperature, and then to 300 K in a few ps. VASP, in r²SCAN at one k-point, with collinear spin from a ferromagnetic start, then relaxed each glass's atoms and volume at 0 K. So fast a quench leaves more disorder than a real glass has, and the composition may really crystallise or unmix.", "cell": "Number 3 of 4. One cell's values scatter about the glass's.", "atoms_in_the_cell": {"Fe": 68, "P": 12, "Zr": 20}, "structure": {"method": "A learned potential's quench, relaxed in r²SCAN by VASP.", "cubic_cell_side_angstrom": 11.195, "positions_angstrom": {"Fe": [[4.71, 2.19, 4.68], [4.2, 10.86, 1.04], [7.9, 11.18, 8.06], [4.2, 9.04, 8.15], [7.46, 8.33, 11.1], [7.05, 5.97, 4.09], [2.79, 0.52, 3.48], [2.33, 10.38, 7.43], [6.61, 5.84, 7.29], [4.56, 4.83, 8.34], [3.26, 10.71, 9.85], [4.87, 6.41, 2.69], [8.04, 9.62, 6.07], [6.83, 5.26, 1.28], [3.63, 8.91, 3.01], [9.04, 0.7, 3.15], [2.06, 4.88, 10.1], [3.66, 6.68, 9.75], [6.85, 1.79, 3.04], [4.58, 1.83, 2.01], [1.78, 9.42, 4.5], [4.95, 1.42, 10.76], [10.81, 4.63, 5.94], [0.58, 7.99, 2.96], [1.37, 1.99, 2.15], [3.14, 3.32, 6.39], [0.7, 11.1, 5.89], [7.4, 10.29, 3.49], [5.83, 7.43, 9.13], [8.26, 4.13, 6.77], [9.65, 8.16, 10.09], [7.87, 8.67, 8.45], [0.95, 0.1, 9.37], [0.17, 11.08, 3.36], [9.66, 6.84, 3.39], [3.04, 8.1, 6.03], [8.62, 10.54, 10.44], [8.38, 6.35, 9.04], [1.62, 1.68, 7.76], [7.23, 7.47, 2.27], [5.72, 3.36, 6.81], [11.06, 5.77, 10.18], [5.94, 3.22, 9.41], [3.87, 8.72, 11.05], [0.83, 8.57, 6.68], [0.41, 3.24, 9.3], [9.3, 2.66, 4.63], [8.41, 3.78, 2.36], [10.16, 4.83, 8.16], [10.71, 7.17, 8.22], [10.35, 9.23, 4.74], [10.1, 1.26, 9.93], [6.64, 2.76, 0.77], [2.67, 6.79, 3.97], [7.0, 3.65, 4.78], [10.84, 3.28, 0.42], [5.68, 9.09, 1.74], [5.71, 4.0, 2.85], [4.09, 10.44, 5.53], [9.61, 0.22, 5.42], [6.77, 0.12, 1.22], [0.06, 7.73, 0.68], [8.73, 1.62, 0.91], [10.88, 0.64, 0.92], [5.18, 10.99, 3.38], [5.41, 6.98, 0.37], [7.32, 1.29, 10.03], [0.5, 6.9, 5.11]], "P": [[9.02, 4.89, 4.51], [2.88, 3.35, 8.72], [10.37, 2.36, 2.52], [1.82, 4.86, 5.11], [4.41, 6.9, 7.37], [1.72, 4.16, 0.97], [7.39, 2.25, 7.93], [10.89, 9.95, 10.72], [2.86, 1.09, 5.87], [8.17, 8.3, 4.19], [6.01, 10.1, 7.12], [6.48, 5.4, 10.05]], "Zr": [[5.91, 10.13, 9.99], [4.6, 5.3, 5.32], [4.6, 1.12, 7.95], [9.03, 6.97, 6.28], [10.0, 2.05, 7.33], [9.37, 9.43, 1.79], [1.81, 5.72, 7.58], [10.25, 10.0, 7.91], [2.26, 1.84, 10.88], [3.12, 3.83, 3.11], [5.64, 8.34, 4.97], [1.68, 10.01, 1.3], [8.63, 3.71, 10.08], [7.01, 0.97, 5.6], [0.11, 4.86, 2.99], [9.14, 6.22, 0.81], [0.81, 2.33, 4.83], [4.39, 4.26, 0.16], [1.53, 8.38, 9.49], [2.49, 6.72, 1.17]]}}, "density": {"method": "The volume that VASP's r²SCAN gave after the learned potential's quench.", "known_error": "Against 31 measured amorphous metals it was 3% high on average, and its root-mean-square error in a change was 9%.", "g_per_cm3": 7.09}}